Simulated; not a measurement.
{"material": "amorphous Zn₅₃Sn₃₀Si₁₇ oxide", "family": "amorphous oxide semiconductors", "design": {"base": "Zn", "second": "Si", "second_percent": 17, "third": "Sn", "third_percent": 30, "fourth": null, "fourth_percent": 0}, "nominal_atomic_percent": {"O": 59.51, "Si": 6.88, "Sn": 12.15, "Zn": 21.46}, "method": "The learned potential PET-MAD-S 1.6 cooled 6 melts of about 100 atoms (starting temperature 2900 to 3800 K) at 63 to 83 K/ps, with its pressure corrected to DFT's, to 45% of their starting temperature, and then to 300 K in a few ps. r²SCAN+rVV10 then relaxed each glass's atoms and volume at 0 K. Springs kept the hot anions from pairing. So fast a quench leaves more disorder than a real glass has, and the composition may really crystallise or unmix. VASP then calculated the cells in r²SCAN+rVV10 at one k-point, without spin. A cell counts as relaxed if no force is over 0.15 eV/Å. A learned potential proposes how the ions follow a strain or a field, and directions in which it slides are pinned. That can leave one cell's modulus a fifth too high. The moduli are Voigt's averages, an upper bound. Neighbours are counted within 1.32 times the cation's usual distance to its three nearest anions, and their means are over the cations. The mean bond length averages each kind of bond's median. The formation energy is from the elements' crystals and molecules, whose runs had their own cutoff and k-meshes, with no correction. The electrons' responses are plain r²SCAN's. ε∞ is from our DFT code, by perturbation theory on a 3×3×3 mesh, with the cells as VASP had relaxed them. The ions' part of κ is VASP's, with Born charges from a finite field at one k-point. The spectrum is VASP's, of independent electrons on a 3×3×3 mesh, with the empty bands raised by HSE06's shift. Tauc's line is fitted where α is 30,000 to 200,000 per cm, and no gap is given where it ends well below the cells' lowest transitions. The index is at 633 nm, from our DFT code's ε∞, with that spectrum's dispersion.", "check_against_measurements": {"summary": "Against measurements on dense films and bulk glasses of oxides and oxynitrides, this method's mean error, and its root-mean-square error in a change, were: density 1% low and 5% (45 cases); Young's modulus 18% low and 21% (29 cases); index 1% high and 3% (34 cases); dielectric constant κ 3% low and 37% (76 cases); Tauc gap 13% low and 23% (31 cases, and 1 with no value). Over amorphous materials of all sorts, they were 1% high and 2% for 50 bond lengths, and 1% high and 13% for 53 coordination numbers. No formation energy or thermal conductivity was compared. Those cases had ε∞ from VASP's finite field at one k-point, so the index and κ with our DFT code's ε∞ haven't been compared with measurements.", "properties": {"density": {"bar": "met", "least_change_taken_as_resolved": "12%"}, "Young's modulus": {"bar": "missed, with an error in a change of 21% (23% among films), against a bar of 11% and 64% for predicting no change", "least_change_taken_as_resolved": "26%"}, "refractive index": {"bar": "missed, with an error in a change of 4.1% among films, against a bar of 3.5% and 19% for predicting no change", "least_change_taken_as_resolved": "7%"}, "dielectric constant κ": {"bar": "missed, with an error in a change of 37% (45% among films), against a bar of 15% and 90% for predicting no change", "least_change_taken_as_resolved": "57%"}, "mean bond length": {"bar": "missed, with an error in a change of 2.7% among films, against a bar of 2% and 22% for predicting no change", "least_change_taken_as_resolved": "4%"}, "mean coordination number": {"bar": "missed, with an error in a change of 13% (15% among films), against a bar of 10% and 69% for predicting no change", "least_change_taken_as_resolved": "17%"}}}, "density_g_per_cm3": {"mean": 5.446, "standard_error": 0.064, "cells": 6}, "youngs_modulus_gpa": {"mean": 104.9, "standard_error": 5.597, "cells": 6}, "refractive_index": {"mean": 1.97, "standard_error": 0.008, "cells": 4}, "static_dielectric_constant": {"mean": 12.635, "standard_error": 0.975, "cells": 4}, "mean_coordination": {"mean": 4.782, "standard_error": 0.033, "cells": 6}, "mean_bond_length_angstrom": {"mean": 1.971, "standard_error": 0.005, "cells": 6}, "formation_energy_ev_per_atom": {"mean": -1.92, "standard_error": 0.004, "cells": 6}, "reuss_lower_bound_on_youngs_modulus_gpa": 97.529, "neighbours": {"O": {"Si": {"number": 0.462, "median_distance_angstrom": 1.636}, "Sn": {"number": 1.171, "median_distance_angstrom": 2.061}, "Zn": {"number": 1.622, "median_distance_angstrom": 2.002}}, "Si": {"O": {"number": 4.024, "median_distance_angstrom": 1.636}}, "Sn": {"O": {"number": 5.726, "median_distance_angstrom": 2.061}}, "Zn": {"O": {"number": 4.488, "median_distance_angstrom": 2.002}}}, "notes_on_the_results": {"remarks": ["HSE06's highest filled and lowest empty levels at Γ, which may be a defect's, lie 2.61, 2.69, 2.92, 2.69 eV apart in the cells. It puts the six levels on each side of the gap 1.24 eV further apart, on average, than r²SCAN does.", "No Tauc gap is given, since the fitted line ends below the cells' lowest transitions.", "The cells' own indices are 1.988, 1.967, 1.952, 1.974, and those cells' mean density is 5.401 g/cm³."]}, "run_times": ["r²SCAN response to a field in our DFT code, 4 runs (99 to 101 atoms): 25 to 33 s each on one H100."]}